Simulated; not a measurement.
{"formula": "Ca6InO8", "space_group": "Fm-3m", "property": "Bader charges", "method": {"name": "r²SCAN, with Bader's analysis of the density", "program": "our DFT code", "known_error": "In our tests on over 100 crystals, our DFT code's and VASP's mean charges of an element differed by 0.01 e in the median, and by about 0.3 e at most, in perchlorates, where our DFT code's match a calculation with all the electrons."}, "notes": ["Sites are numbered by element in the order of the structure's list, and are given only where an element's atoms differ by 0.05 e or more.", "A Bader charge is not an oxidation state: in a salt it's usually smaller, and in an alloy it also counts how the atoms share the space.", "Our own script averages the atoms' charges, and gives any maximum of the density on a bond between two like atoms of a non-metal or metalloid to those atoms.", "Electrons between the atoms, as in an electride, count as an atom's unless the density has a maximum there.", "The remaining notes are on the crystal's structure and ground state.", "Without a U, r²SCAN can turn an insulating oxide or halide with moments into a metal.", "r²SCAN can give a metal moments that are too large, or that the real one lacks, and can choose the wrong order."], "caution": "The crystal's structure or ground state is in some doubt; see the notes after the results.", "values": {"mean_charges_e": {"Ca": 1.55, "In": 1.85, "O": -1.39}, "charges_of_unlike_sites_e": {"O1": -1.52, "O2": -1.35}, "mean_basin_volumes_Å3": {"Ca": 11.8, "In": 11.5, "O": 16.7}}, "structure": {"cell": {"a": 9.539}, "sites": [["Ca", "24d", 0, 0.25, 0.25], ["In", "4a", 0, 0, 0], ["O", "8c", 0.25, 0.25, 0.25], ["O", "24e", 0.2278, 0, 0]], "relaxed_in": "r²SCAN", "starting_structure": "a calculated one from the Alexandria database"}, "ground_state": {"method": "r²SCAN", "program": "our DFT code", "energy_above_hull_meV_per_atom": 80, "magnetic_order": "ferromagnetic", "kind_of_order_is_decided_in_this_method": false}, "notes_on_the_results": {"notes": ["The remaining notes are on the crystal's structure and ground state.", "The magnetic order is undecided, since the lowest states are too close to rank with confidence.", "The ground state's Fermi level lies about 0.2 eV below a gap of about 3.8 eV, with 1 hole between them for every 15 atoms."]}, "run_times": {"this_property": ["Our DFT code, r²SCAN single point with Bader charges (15 atoms, 8×8×8 k-mesh, spin-polarised): 14 s on 16 vCPUs (AMD EPYC)."]}}